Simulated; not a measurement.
{"formula": "MnC10O2N8H8", "space_group": "P-1", "property": "phonon spectrum", "method": {"name": "harmonic phonons by finite displacements in r²SCAN+rVV10", "program": "The DFT code for the forces and phonopy 4.13 for the interpolation, with our own scripts for the force constants and sums", "known_error": "In our tests of r²SCAN on magnetic insulators, mostly with a U, the highest optical frequency at Γ, without any longitudinal shift, was typically 1% from the measured one and at worst 35% (17 crystals), and the entropy, which lacks the spins' part, up to 22% too low (4)."}, "notes": ["The force constants are from frozen waves at 8 distinct wavevectors, on a superlattice that is at least 12 Å across.", "The LO–TO splitting is from Born charges and ε∞ found by perturbation theory with PBEsol+U, on the crystal as relaxed in PBEsol+U, with a U of 3.9 eV on Mn, so the longitudinal modes and the highest frequency are less sure than the rest.", "The optical frequencies at Γ are without the shift of the longitudinal modes.", "The sums over the modes are given whether or not the crystal survives to each temperature, and leave out anharmonicity, thermal expansion and the spins' part.", "An instability between the calculated wavevectors could be missed, as could a weak one to a uniform strain.", "The Debye temperature is that of a Debye spectrum with the same mean frequency, and can lie far from the usual one, which rests on the sound waves.", "The dispersion's lines are in the reciprocal axes of the conventional cell, and run from Γ up to the wave that doubles the primitive cell. A point with * is interpolated, which is least sure for the lowest branches, and can make a real mode imaginary. At ζ = 0 the longitudinal modes have their shift for that direction.", "Wavevectors q are in the reciprocal axes of the conventional cell.", "The remaining notes are on the crystal's structure and ground state.", "Without a U, the gap in r²SCAN+rVV10 of a compound with moments on an open d shell can be several times too narrow.", "r²SCAN+rVV10 can choose the wrong magnetic order, or give one to a crystal that really has none."], "caution": "Some of these results are doubtful; see the notes after them.", "values": {"has_imaginary_modes": null, "highest_frequency_cm-1": 3211, "optical_frequencies_at_gamma_cm-1": [55, 65, 75, 84, 101, 109, 134, 137, 139, 152, 159, 163, 177, 182, 186, 197, 203, 209, 209, 222, 224, 255, 291, 302, 306, 320, 328, 401, 430, 469, 476, 508, 515, 519, 522, 539, 544, 548, 628, 631, 658, 663, 710, 727, 783, 885, 893, 903, 951, 954, 1026, 1033, 1051, 1058, 1156, 1199, 1244, 1286, 1302, 1343, 1382, 1409, 1410, 1414, 1419, 1443, 1446, 1455, 1475, 1503, 1560, 1668, 2220, 2247, 2282, 2289, 3023, 3025, 3087, 3088, 3139, 3140, 3208, 3209], "highest_longitudinal_frequency_at_gamma_cm-1": 3211, "frequencies_at_zone_boundary_cm-1": {"q = (1/2, 0, 0)": [26, 38, 54, 64, 71, 72, 92, 95, 110, 131, 132, 144, 148, 161, 167, 170, 182, 184, 200, 206, 209, 211, 226, 239, 243, 293, 300, 306, 318, 331, 406, 429, 461, 479, 513, 516, 519, 522, 540, 541, 548, 630, 631, 659, 664, 709, 730, 784, 884, 888, 908, 952, 952, 1020, 1035, 1057, 1057, 1156, 1199, 1244, 1287, 1303, 1343, 1384, 1401, 1413, 1415, 1420, 1440, 1448, 1454, 1477, 1504, 1560, 1671, 2225, 2241, 2285, 2287, 3023, 3025, 3088, 3088, 3139, 3140, 3208, 3211], "q = (1/2, 1/2, 1/2)": [39, 48, 67, 73, 79, 107, 109, 111, 114, 124, 128, 134, 139, 160, 164, 169, 176, 177, 203, 206, 208, 213, 218, 241, 268, 275, 305, 307, 320, 327, 400, 429, 472, 479, 510, 516, 520, 524, 540, 541, 548, 628, 632, 657, 662, 709, 727, 784, 885, 887, 909, 947, 950, 1024, 1032, 1052, 1059, 1159, 1202, 1244, 1287, 1302, 1343, 1384, 1406, 1411, 1418, 1419, 1438, 1448, 1454, 1481, 1502, 1559, 1671, 2238, 2257, 2285, 2286, 3023, 3026, 3088, 3088, 3140, 3140, 3208, 3210], "q = (0, 1/2, 1/2)": [40, 48, 68, 81, 92, 97, 102, 109, 113, 115, 132, 136, 148, 163, 164, 168, 173, 176, 201, 205, 212, 212, 222, 244, 273, 273, 303, 305, 319, 331, 404, 430, 465, 476, 510, 515, 520, 523, 538, 540, 549, 630, 632, 657, 662, 710, 729, 782, 885, 894, 904, 947, 951, 1020, 1036, 1056, 1057, 1157, 1203, 1244, 1286, 1302, 1342, 1387, 1401, 1414, 1416, 1422, 1442, 1444, 1454, 1478, 1504, 1561, 1669, 2224, 2268, 2288, 2300, 3024, 3025, 3088, 3088, 3139, 3141, 3208, 3209], "q = (0, 0, 1/2)": [41, 51, 53, 67, 73, 98, 100, 109, 119, 130, 139, 140, 148, 154, 166, 172, 181, 182, 189, 203, 208, 225, 234, 246, 261, 274, 296, 305, 313, 332, 402, 433, 468, 476, 508, 515, 521, 522, 540, 542, 548, 630, 632, 656, 662, 709, 730, 782, 885, 893, 904, 946, 951, 1022, 1036, 1055, 1057, 1159, 1208, 1244, 1285, 1303, 1345, 1391, 1403, 1414, 1415, 1423, 1444, 1444, 1454, 1480, 1504, 1561, 1664, 2223, 2271, 2290, 2290, 3024, 3025, 3088, 3088, 3139, 3141, 3208, 3209], "q = (1/2, 1/2, 0)": [42, 46, 57, 59, 73, 81, 87, 93, 120, 129, 132, 136, 153, 158, 167, 170, 183, 185, 198, 206, 211, 217, 235, 240, 241, 291, 292, 305, 313, 332, 404, 432, 463, 479, 510, 516, 520, 523, 540, 544, 547, 630, 631, 659, 663, 709, 731, 785, 884, 887, 910, 952, 952, 1021, 1035, 1057, 1058, 1158, 1204, 1244, 1286, 1304, 1344, 1388, 1400, 1413, 1416, 1420, 1438, 1447, 1454, 1480, 1504, 1559, 1662, 2225, 2241, 2285, 2286, 3023, 3025, 3087, 3088, 3139, 3140, 3208, 3210], "q = (0, 1/2, 0)": [43, 45, 47, 58, 62, 81, 86, 102, 116, 120, 130, 136, 149, 161, 164, 174, 181, 189, 196, 207, 210, 216, 221, 241, 251, 291, 292, 307, 316, 330, 402, 433, 471, 476, 511, 515, 519, 523, 539, 546, 550, 628, 631, 660, 662, 710, 730, 784, 884, 894, 904, 951, 953, 1026, 1033, 1051, 1059, 1158, 1207, 1244, 1285, 1303, 1344, 1386, 1410, 1410, 1416, 1417, 1443, 1446, 1455, 1478, 1503, 1560, 1663, 2220, 2247, 2285, 2288, 3023, 3025, 3087, 3088, 3139, 3140, 3208, 3209], "q = (1/2, 0, 1/2)": [43, 44, 49, 70, 71, 101, 113, 113, 121, 128, 131, 132, 140, 152, 167, 177, 181, 186, 192, 202, 209, 218, 233, 242, 256, 275, 294, 307, 317, 329, 400, 433, 474, 479, 511, 517, 520, 522, 540, 543, 548, 628, 632, 657, 662, 708, 728, 784, 885, 887, 908, 947, 950, 1025, 1032, 1051, 1058, 1161, 1207, 1244, 1286, 1303, 1345, 1387, 1406, 1411, 1417, 1419, 1439, 1449, 1454, 1483, 1502, 1560, 1665, 2241, 2253, 2285, 2285, 3023, 3026, 3088, 3088, 3140, 3140, 3208, 3210]}, "dispersion_cm-1": {"(ζ, 0, 0)": {"ζ = 0": [0, 0, 0, 55, 65, 75, 86, 101, 113, 134, 137, 139, 152, 159, 163, 177, 183, 186, 197, 203, 209, 210, 224, 234, 255, 292, 302, 308, 320, 328, 404, 430, 469, 477, 515, 519, 519, 522, 539, 544, 553, 628, 631, 660, 663, 710, 728, 783, 885, 893, 905, 952, 954, 1026, 1033, 1051, 1058, 1156, 1199, 1244, 1286, 1302, 1343, 1382, 1409, 1410, 1414, 1419, 1443, 1447, 1455, 1475, 1503, 1562, 1668, 2220, 2248, 2288, 2289, 3023, 3025, 3087, 3088, 3139, 3140, 3209, 3211], "ζ = 1/4*": [19, 26, 44, 55, 65, 75, 87, 100, 113, 132, 134, 143, 150, 158, 165, 174, 182, 185, 199, 204, 209, 211, 225, 235, 250, 293, 301, 307, 319, 330, 405, 429, 465, 478, 515, 517, 519, 522, 540, 543, 550, 629, 631, 659, 663, 710, 729, 783, 885, 890, 907, 952, 953, 1022, 1035, 1053, 1058, 1156, 1199, 1244, 1286, 1302, 1343, 1383, 1404, 1413, 1414, 1420, 1441, 1448, 1455, 1476, 1503, 1561, 1669, 2222, 2245, 2286, 2288, 3023, 3025, 3087, 3088, 3139, 3140, 3208, 3211], "ζ = 1/2": [26, 38, 54, 64, 71, 72, 92, 95, 110, 131, 132, 144, 148, 161, 167, 170, 182, 184, 200, 206, 209, 211, 226, 239, 243, 293, 300, 306, 318, 331, 406, 429, 461, 479, 513, 516, 519, 522, 540, 541, 548, 630, 631, 659, 664, 709, 730, 784, 884, 888, 908, 952, 952, 1020, 1035, 1057, 1057, 1156, 1199, 1244, 1287, 1303, 1343, 1384, 1401, 1413, 1415, 1420, 1440, 1448, 1454, 1477, 1504, 1560, 1671, 2225, 2241, 2285, 2287, 3023, 3025, 3088, 3088, 3139, 3140, 3208, 3211]}, "(0, ζ, 0)": {"ζ = 0": [0, 0, 0, 55, 65, 75, 84, 101, 109, 134, 137, 139, 155, 163, 164, 177, 183, 186, 197, 203, 209, 221, 224, 227, 255, 292, 302, 310, 328, 333, 402, 430, 469, 477, 511, 515, 519, 522, 539, 544, 549, 628, 631, 660, 663, 710, 731, 783, 886, 893, 904, 951, 954, 1027, 1033, 1051, 1059, 1156, 1207, 1244, 1286, 1304, 1343, 1385, 1410, 1410, 1414, 1419, 1443, 1447, 1455, 1478, 1503, 1560, 1668, 2220, 2247, 2282, 2289, 3023, 3025, 3087, 3088, 3139, 3140, 3208, 3209], "ζ = 1/4*": [26, 33, 47, 58, 59, 70, 80, 101, 114, 130, 135, 138, 150, 161, 165, 176, 183, 185, 196, 205, 209, 219, 223, 232, 254, 292, 298, 308, 322, 330, 402, 432, 470, 476, 511, 515, 519, 523, 539, 545, 549, 628, 631, 660, 663, 710, 730, 783, 885, 893, 904, 951, 953, 1027, 1033, 1051, 1059, 1157, 1207, 1244, 1285, 1303, 1344, 1386, 1410, 1410, 1414, 1419, 1443, 1446, 1455, 1478, 1503, 1560, 1665, 2220, 2247, 2283, 2289, 3023, 3025, 3087, 3088, 3139, 3140, 3208, 3209], "ζ = 1/2": [43, 45, 47, 58, 62, 81, 86, 102, 116, 120, 130, 136, 149, 161, 164, 174, 181, 189, 196, 207, 210, 216, 221, 241, 251, 291, 292, 307, 316, 330, 402, 433, 471, 476, 511, 515, 519, 523, 539, 546, 550, 628, 631, 660, 662, 710, 730, 784, 884, 894, 904, 951, 953, 1026, 1033, 1051, 1059, 1158, 1207, 1244, 1285, 1303, 1344, 1386, 1410, 1410, 1416, 1417, 1443, 1446, 1455, 1478, 1503, 1560, 1663, 2220, 2247, 2285, 2288, 3023, 3025, 3087, 3088, 3139, 3140, 3208, 3209]}, "(0, 0, ζ)": {"ζ = 0": [0, 0, 0, 55, 65, 75, 84, 101, 109, 134, 137, 139, 154, 160, 163, 177, 183, 193, 197, 203, 209, 214, 224, 232, 255, 298, 302, 307, 327, 328, 402, 430, 469, 477, 509, 515, 522, 522, 539, 544, 557, 628, 631, 659, 663, 710, 731, 783, 886, 893, 903, 951, 954, 1028, 1033, 1051, 1058, 1156, 1210, 1244, 1286, 1305, 1343, 1386, 1410, 1410, 1414, 1423, 1443, 1447, 1455, 1482, 1503, 1561, 1668, 2220, 2271, 2289, 2297, 3024, 3025, 3087, 3088, 3139, 3141, 3208, 3209], "ζ = 1/4*": [20, 32, 58, 67, 71, 84, 91, 104, 112, 130, 133, 143, 150, 158, 166, 167, 179, 191, 198, 205, 207, 215, 231, 240, 258, 285, 301, 305, 319, 330, 402, 432, 468, 476, 509, 515, 520, 523, 540, 542, 554, 629, 632, 658, 663, 710, 731, 782, 885, 893, 904, 948, 952, 1024, 1036, 1052, 1058, 1157, 1209, 1244, 1285, 1304, 1344, 1388, 1406, 1412, 1414, 1423, 1443, 1445, 1455, 1481, 1503, 1561, 1666, 2222, 2271, 2289, 2294, 3024, 3025, 3088, 3088, 3139, 3141, 3208, 3209], "ζ = 1/2": [41, 51, 53, 67, 73, 98, 100, 109, 119, 130, 139, 140, 148, 154, 166, 172, 181, 182, 189, 203, 208, 225, 234, 246, 261, 274, 296, 305, 313, 332, 402, 433, 468, 476, 508, 515, 521, 522, 540, 542, 548, 630, 632, 656, 662, 709, 730, 782, 885, 893, 904, 946, 951, 1022, 1036, 1055, 1057, 1159, 1208, 1244, 1285, 1303, 1345, 1391, 1403, 1414, 1415, 1423, 1444, 1444, 1454, 1480, 1504, 1561, 1664, 2223, 2271, 2290, 2290, 3024, 3025, 3088, 3088, 3139, 3141, 3208, 3209]}}, "density_of_states": {"bin_width_cm-1": 200, "percent_of_modes": [22, 13, 13, 8, 6, 6, 7, 11, 1, 0, 0, 5, 0, 0, 0, 7, 2]}, "mean_frequency_cm-1": 958, "mean_frequency_by_element_cm-1": {"Mn": 178, "C": 840, "O": 465, "N": 648, "H": 1635}, "debye_temperature_of_the_mean_frequency_K": 1837, "widest_gap_cm-1": 717, "branch_groups": [{"branches": 30, "range_cm-1": [0, 334], "kinetic_energy_percent": {"N": 40, "C": 29, "H": 12}}, {"branches": 1, "range_cm-1": [400, 407], "kinetic_energy_percent": {"O": 74, "C": 21}}, {"branches": 1, "range_cm-1": [429, 433], "kinetic_energy_percent": {"C": 36, "O": 30, "N": 25}}, {"branches": 2, "range_cm-1": [461, 479], "kinetic_energy_percent": {"C": 58, "H": 18, "N": 14}}, {"branches": 4, "range_cm-1": [508, 525], "kinetic_energy_percent": {"C": 71, "N": 28}}, {"branches": 3, "range_cm-1": [538, 572], "kinetic_energy_percent": {"C": 63, "N": 22, "O": 14}}, {"branches": 2, "range_cm-1": [628, 632], "kinetic_energy_percent": {"C": 36, "N": 32, "H": 17, "O": 14}}, {"branches": 2, "range_cm-1": [656, 664], "kinetic_energy_percent": {"C": 69, "N": 31}}, {"branches": 1, "range_cm-1": [708, 710], "kinetic_energy_percent": {"N": 50, "C": 34, "H": 14}}, {"branches": 1, "range_cm-1": [727, 734], "kinetic_energy_percent": {"C": 53, "O": 24, "H": 13}}, {"branches": 1, "range_cm-1": [781, 785], "kinetic_energy_percent": {"C": 77}}, {"branches": 2, "range_cm-1": [884, 894], "kinetic_energy_percent": {"H": 55, "C": 30, "O": 10}}, {"branches": 1, "range_cm-1": [903, 910], "kinetic_energy_percent": {"H": 71, "C": 21}}, {"branches": 2, "range_cm-1": [946, 954], "kinetic_energy_percent": {"N": 82, "C": 18}}, {"branches": 2, "range_cm-1": [1020, 1036], "kinetic_energy_percent": {"H": 63, "C": 33}}, {"branches": 2, "range_cm-1": [1051, 1059], "kinetic_energy_percent": {"H": 64, "C": 35}}, {"branches": 1, "range_cm-1": [1156, 1161], "kinetic_energy_percent": {"C": 60, "O": 16, "N": 14, "H": 10}}, {"branches": 1, "range_cm-1": [1199, 1213], "kinetic_energy_percent": {"H": 32, "C": 30, "N": 26, "O": 12}}, {"branches": 1, "range_cm-1": [1243, 1244], "kinetic_energy_percent": {"C": 42, "N": 41, "H": 16}}, {"branches": 1, "range_cm-1": [1285, 1287], "kinetic_energy_percent": {"H": 73, "C": 13, "N": 12}}, {"branches": 1, "range_cm-1": [1302, 1306], "kinetic_energy_percent": {"C": 56, "N": 20, "H": 18}}, {"branches": 1, "range_cm-1": [1342, 1345], "kinetic_energy_percent": {"N": 47, "C": 27, "O": 19}}, {"branches": 1, "range_cm-1": [1382, 1391], "kinetic_energy_percent": {"H": 43, "C": 29, "N": 26}}, {"branches": 4, "range_cm-1": [1400, 1423], "kinetic_energy_percent": {"N": 51, "H": 38, "C": 11}}, {"branches": 3, "range_cm-1": [1438, 1455], "kinetic_energy_percent": {"H": 92}}, {"branches": 1, "range_cm-1": [1475, 1483], "kinetic_energy_percent": {"H": 75, "C": 15}}, {"branches": 1, "range_cm-1": [1502, 1504], "kinetic_energy_percent": {"C": 48, "N": 41, "H": 11}}, {"branches": 1, "range_cm-1": [1559, 1562], "kinetic_energy_percent": {"C": 75, "H": 18}}, {"branches": 1, "range_cm-1": [1662, 1671], "kinetic_energy_percent": {"C": 82, "H": 10}}, {"branches": 4, "range_cm-1": [2220, 2306], "kinetic_energy_percent": {"C": 66, "N": 34}}, {"branches": 2, "range_cm-1": [3023, 3026], "kinetic_energy_percent": {"H": 97}}, {"branches": 2, "range_cm-1": [3087, 3088], "kinetic_energy_percent": {"H": 91}}, {"branches": 2, "range_cm-1": [3139, 3141], "kinetic_energy_percent": {"H": 91}}, {"branches": 2, "range_cm-1": [3207, 3211], "kinetic_energy_percent": {"H": 91}}], "zero_point_energy_meV_per_atom": 178.1, "vibrational_free_energy_meV_per_atom": {"50 K": 178, "100 K": 176, "200 K": 169, "298 K": 158, "600 K": 99, "1000 K": -18}, "vibrational_entropy_J_per_K_mol_atoms": {"50 K": 1.5, "100 K": 4.2, "200 K": 9.2, "298 K": 13.4, "600 K": 23.4, "1000 K": 32.9}, "isochoric_heat_capacity_J_per_K_mol_atoms": {"50 K": 2.5, "100 K": 5.5, "200 K": 9.1, "298 K": 11.7, "600 K": 17.0, "1000 K": 20.4}, "isochoric_specific_heat_at_298_K_J_per_g_K": 1.04, "mean_on_site_force_constant_N_per_m": {"Mn": 131, "C": 860, "O": 315, "N": 663, "H": 226}, "rms_displacement_along_one_axis_at_298_K_Å": null, "rms_displacement_along_one_axis_at_0_K_Å": null, "rms_displacement_by_axis_at_298_K_Å": null}, "structure": {"cell": {"a": 6.227, "b": 7.045, "c": 7.578, "alpha": 70.08, "beta": 81.09, "gamma": 89.63}, "sites": [["Mn", "1a", 0, 0, 0], ["C", "2i", 0.136, 0.488, 0.3414], ["C", "2i", 0.1798, 0.3936, 0.522], ["C", "2i", 0.2569, 0.8792, 0.6408], ["C", "2i", 0.2786, 0.4841, 0.1678], ["C", "2i", 0.289, 0.915, 0.3266], ["O", "2i", 0.0968, 0.3122, 0.846], ["N", "2i", 0.0483, 0.4049, 0.6781], ["N", "2i", 0.1979, 0.9095, 0.7824], ["N", "2i", 0.2563, 0.977, 0.1695], ["N", "2i", 0.3382, 0.8319, 0.4947], ["H", "2i", 0.1881, 0.4283, 0.0813], ["H", "2i", 0.4136, 0.3879, 0.2064], ["H", "2i", 0.3234, 0.3082, 0.5487], ["H", "2i", 0.342, 0.6373, 0.081]], "relaxed_in": "r²SCAN+rVV10", "starting_structure": "a measured one from the Crystallography Open Database"}, "ground_state": {"method": "r²SCAN+rVV10", "program": "dft", "energy_above_hull_meV_per_atom": 371, "magnetic_order": "antiferromagnetic"}, "notes_on_the_results": {"notes": ["The zone's boundary is listed only where a wave doubles the cell. The softest mode there has 35% of its kinetic energy on C, 32% on N, 19% on Mn and 11% on O.", "A mode at Γ or on the zone's boundary is too soft, beside the calculation's noise, to be sure of its frequency or that it's real, so the displacements are unsettled and may be far off, and the sums at 50 to 200 K are less sure than the rest.", "The forces are those of its calculated antiferromagnetic order at 0 K.", "The remaining notes are on the crystal's structure and ground state.", "Its volume ends 7% smaller than in the measured structure from which it began. The calculation leaves out thermal and zero-point expansion."]}, "run_times": {"this_property": ["r²SCAN+rVV10 single point, 406 runs (spin-polarised): from 24 s (58 atoms, 48 k-points) to 77 s (116 atoms, 24 k-points) on 16 vCPUs, summing to 5.5 h.", "PBEsol+U single point (58 atoms, 24 k-points, spin-polarised): 14 s on 16 vCPUs (AMD EPYC).", "PBEsol+U relaxation, 3 runs (58 atoms, spin-polarised): from 17 s (18 k-points, 2 steps) to 2.0 min (24 k-points, 19 steps) on 16 vCPUs (AMD EPYC), summing to 3.2 min.", "PBEsol+U single point with band energies, 3 runs (58 atoms, 75 k-points, spin-polarised): from 47 s (bands at 30 k-points) to 2.0 min (bands at 96 k-points) on 16 vCPUs (AMD EPYC), summing to 4.0 min.", "PBEsol+U DFPT permittivity and Born charges with their ground state (58 atoms, 24 k-points, further k-points of its own for the field's response, spin-polarised): 1.9 min on 16 vCPUs (AMD EPYC).", "phonopy, phonon spectrum and thermal properties from given force constants (29 atoms): 49 s on 4 vCPUs (Intel Xeon).", "phonopy, phonon density of states from given force constants (29 atoms): 16 s on 4 vCPUs (Intel Xeon).", "phonopy, phonon dispersion from given force constants (29 atoms): 2 s on 4 vCPUs (Intel Xeon).", "Together these used 91 vCPU-hours."]}}